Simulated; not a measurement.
{"title": "Infrared bands before and after a step. First ligand exchange, on β-Si₃N₄(0001) with 6.0 OH and 6.0 NH per nm²: Hf(NMe₂)₄ binds at O–H and loses NMe₂ as HNMe₂", "sort": "first ligand exchange", "process": "Steps of this sort occur in a precursor's half-cycle of atomic layer deposition. These molecules and this surface are one of many combinations that were calculated for comparison, and need not be a working process.", "equation": "O–H* + Hf(NMe₂)₄ → O–Hf(NMe₂)₃* + HNMe₂", "notation": "A star marks what is bound to the surface. NMe₂ is dimethylamido.", "surface": "β-Si₃N₄(0001) with 6.0 OH and 6.0 NH per nm²", "molecules": ["Hf(NMe₂)₄, tetrakis(dimethylamido)hafnium (TDMAH)", "HNMe₂, dimethylamine"], "series": [{"series": "on several surfaces: Hf(NMe₂)₄ binds at X–H and loses NMe₂ as HNMe₂", "what_changes": "the surface", "here": "β-Si₃N₄(0001) with 6.0 OH and 6.0 NH per nm²"}, {"series": "on β-Si₃N₄(0001) with 6.0 OH and 6.0 NH per nm²: M(NMe₂)₄ binds at O–H and loses NMe₂ as HNMe₂", "what_changes": "the central atom M", "here": "Hf"}, {"series": "on β-Si₃N₄(0001) with 6.0 OH and 6.0 NH per nm²: HfL₄ binds at O–H and loses L as HL", "what_changes": "the ligand L", "here": "NMe₂"}], "method": {"structures": "The slab was cut from the bulk crystal, with five atomic planes. Its lowest layers are held at the bulk's places, and their cut bonds are capped with H. Its top was annealed with the learned potential PET-MAD-S 1.6, and r²SCAN+rVV10 then chose among several forms. The cell has r²SCAN+rVV10's own lattice constants. The crystal's own narrow channels run straight through the slab, to its held back. Its lowest empty level lies at its back. A learned potential (or in a few steps a rule) proposed the step's product, and r²SCAN+rVV10 in our DFT code relaxed it and the surface before the step. Lower forms may exist. The periodic cell is 13.16 by 13.16 Å at 120°, with about 10 Å of vacuum along z. For this record each method relaxed all but the 60 held atoms again, in that same cell, by our quasi-Newton optimiser on VASP's forces, to 0.015 eV/Å unless a doubt says otherwise.", "dft": "Plane-wave PAW DFT in VASP 6.6.1, with a cutoff of 520 eV, the Γ point alone, Gaussian smearing of 0.01 eV, a dipole correction, and no spin unless a note says so. A value is r²SCAN+rVV10's unless it names another method.", "vibrations": "Each method's force constants are from central differences of its forces, at ±0.03 Å, or ±0.015 Å for an H on C, N, O, F or another H. Only the atoms whose positions are listed move: the added and the reacting groups, some other groups whose bond to H the step stretches, shortens or turns, and some of the atoms that hold them. The others are held in place, and atoms that a translation of the slab relates share their constants.", "bands": "A band gathers nearby modes with one assignment, and gives their summed intensity and their mean wavenumber, weighted by the intensities of r²SCAN+rVV10's modes. Another method's modes, and those with every moving H replaced by D, are matched by overlap, and left out where that is poor. Modes under 300 cm⁻¹ aren't given, nor the slab's own, nor most that are dark because like groups move out of phase. A band's coupling is the kinetic energy that the held neighbours would have as free masses, as a share of its own. It's stated from 4%, where the band is less sure, and the band is left out from 8%, or from 30% for a ligand's own motion. Some that are given still lie among the slab's own phonons, and would mix with them.", "assignments": "Our code makes the assignments, by each bond's share of the potential energy and the bends' kinetic energies. Shares are rough for bends, and for bonds in a ring or a bridge, so a name with a share under half is unsure too. “On” lists a group's bonded neighbours, and a dash says nothing of a bond's order. Symmetric and antisymmetric compare a bridge's bonds to like atoms, and otherwise the like bonds of the atom that is named first. A skeletal bend changes the directions of the named atom's bonds to heavy atoms. Its share is scaled down above 1100 cm⁻¹, where such motion is mostly recoil. A group is called hydrogen-bonded if its H points towards a C, N, O or F within 2.2 Å, and weakly so within 2.6 Å. Those limits are 2.3 and 2.9 Å for a heavier chalcogen or halogen, and 1.8 and 2.05 Å for a hydride. A force constant is the Cartesian one between the bond's two atoms, along the bond, and not a valence one.", "intensities": "An intensity is the usual double-harmonic one, per mole of cells, for only the named directions of the field. The normal one is from the slope of the whole cell's dipole, so it includes the slab's screening, and is that for a field in the vacuum. That slope is found from the forces in fields of ±0.1 V/Å in PBEsol, and otherwise from the displacements. The in-plane one sums both directions, from PBEsol's Born charges by perturbation theory, with no dipole correction. These are rough on so few k-points, and what their sum misses zero by is taken off the slab's own heavy atoms. ", "anharmonicity": "“With anharmonicity” is an estimate for stretches of H, which takes each bond as a Morse oscillator whose exponent is from DFT's forces at ±0.06 Å, with one exponent for all of a carbon's H. It's rough for hydrogen-bonded groups."}, "known_errors": ["Against 27 measured bands of groups on oxides and nitrides, mostly as powders or films, r²SCAN+rVV10's wavenumbers (with anharmonicity for stretches of H, and otherwise harmonic) are a median 1.5% off, or 27 cm⁻¹, with 11 too high. 25 are within 6%, and the worst is 9% off. Of 24 differences of 20 cm⁻¹ or more between like bands, 19 have the right sign, and their median error is 60%. 2 more measured bands couldn't be matched with a calculated one. 1 hadn't finished, and couldn't turn the verdict. That missed our marks, which were a median of 2.5%, nine in ten within 6%, four signs in five, and differences to 50%.", "Intensities weren't checked on surfaces. In 21 measured bands of 8 small gases, r²SCAN+rVV10's are a median 18% off, and lie between 0.7 and 1.6 times the measured ones, which are themselves unsure by 10 to 20%.", "On 10 structures, letting one more shell of atoms move moved the bands above 1200 cm⁻¹ by a median of under 0.1% (at most 0.9%), and moved or split the lower ones by a median 0.7% (at most 7.4%). The former's intensities of over 10 km/mol changed by a median of under 1% (at most 87%).", "On 10 structures, a cutoff of 800 eV with finer grids (or on a metal a finer k-mesh and semicore shells) moved the bands above 1200 cm⁻¹ by a median 0.4% (at most 0.9%), and moved or split the lower ones by a median 0.2% (at most 2.1%). The former's intensities of over 10 km/mol changed by a median 3% (at most 25%).", "Wavenumbers are unscaled, and are for this one structure at rest, with its periodic images moving in phase. Overtones, Fermi resonances, line widths, temperature, other conformers and sites, and coupling to groups that are held are all left out."], "before_the_step": {"moving_atoms": "Si₄NH₅O₄", "modes_given": "15 of 42", "bands": [{"assignment": "O–H stretch of hydrogen-bonded OH on Si", "at": "O135 O141 O145 O147", "modes": 4, "harmonic_per_cm": {"r²SCAN+rVV10": 3610, "rev-vdW-DF2": 3443, "PBEsol": 3271}, "range_per_cm": [3605, 3616], "with_anharmonicity_per_cm": 3396, "harmonic_with_D_per_cm": 2627, "bond_Å": {"r²SCAN+rVV10": 0.971, "rev-vdW-DF2": 0.984, "PBEsol": 0.995}, "force_constant_eV_per_Å2": 44.1, "hydrogen_bond": "2.00 Å from H to N"}, {"assignment": "N–H stretch of hydrogen-bonded NH on two Si", "at": "N97", "modes": 1, "harmonic_per_cm": {"r²SCAN+rVV10": 3406, "rev-vdW-DF2": 3279, "PBEsol": 3221}, "with_anharmonicity_per_cm": 3240, "harmonic_with_D_per_cm": 2488, "bond_Å": {"r²SCAN+rVV10": 1.021, "rev-vdW-DF2": 1.032, "PBEsol": 1.038}, "force_constant_eV_per_Å2": 38.4, "hydrogen_bond": "2.20 Å from H to O"}, {"assignment": "bend of NH on two Si", "at": "N97", "modes": 1, "harmonic_per_cm": {"r²SCAN+rVV10": 1194, "rev-vdW-DF2": 1168, "PBEsol": 1165}, "harmonic_with_D_per_cm": 1001}, {"assignment": "bend of OH on Si", "at": "O135 O141 O145 O147", "modes": 4, "harmonic_per_cm": {"r²SCAN+rVV10": 980, "rev-vdW-DF2": 977, "PBEsol": 1033}, "range_per_cm": [973, 998], "by_field_per_cm": {"normal": 992, "in_plane": 977}, "harmonic_with_D_per_cm": 747}, {"assignment": "Si–O stretch of OH on Si", "at": "O135 O141 O145 O147", "modes": 4, "harmonic_per_cm": {"r²SCAN+rVV10": 920, "rev-vdW-DF2": 890, "PBEsol": 913}, "range_per_cm": [913, 929], "by_field_per_cm": {"normal": 928, "in_plane": 917}, "harmonic_with_D_per_cm": 919, "bond_Å": {"r²SCAN+rVV10": 1.632, "rev-vdW-DF2": 1.646, "PBEsol": 1.638}, "force_constant_eV_per_Å2": 26.0}, {"assignment": "bend of NH on two Si", "at": "N97", "share_percent": 73, "mixed_with": "torsion of OH on Si (17%)", "modes": 1, "harmonic_per_cm": {"r²SCAN+rVV10": 814, "rev-vdW-DF2": 817, "PBEsol": 854}, "harmonic_with_D_per_cm": 597}], "strongest_left_out_for_their_coupling": ["torsion of OH on Si", "symmetric Si–N stretch of NH on two Si", "antisymmetric Si–N stretch of NH on two Si", "skeletal bend at NH on two Si"], "positions_Å": "Si87 8.12 6.02 11.76; Si90 10.47 7.82 11.76; Si91 14.31 5.16 11.76; Si93 7.73 8.96 11.76; N97 12.99 10.01 11.72; H130 12.69 10.73 12.38; O135 8.64 5.19 13.07; H138 8.45 4.24 13.00; O141 10.92 8.69 13.07; H144 11.84 9.00 13.00; O145 13.33 5.11 13.07; O147 6.75 8.91 13.07; H148 12.61 5.76 13.01; H150 6.03 9.55 13.00"}, "after_the_step": {"moving_atoms": "HfSi₄C₆H₂₂N₄O₄", "modes_given": "72 of 123", "bands": [{"assignment": "N–H stretch of hydrogen-bonded NH on two Si", "at": "N97", "modes": 1, "harmonic_per_cm": {"r²SCAN+rVV10": 3528, "rev-vdW-DF2": 3412, "PBEsol": 3361}, "with_anharmonicity_per_cm": 3362, "harmonic_with_D_per_cm": 2577, "bond_Å": {"r²SCAN+rVV10": 1.013, "rev-vdW-DF2": 1.023, "PBEsol": 1.028}, "force_constant_eV_per_Å2": 41.0, "hydrogen_bond": "2.19 Å from H to O"}, {"assignment": "O–H stretch of hydrogen-bonded OH on Si", "at": "O135 O147", "modes": 2, "harmonic_per_cm": {"r²SCAN+rVV10": 3522, "rev-vdW-DF2": 3329}, "range_per_cm": [3520, 3525], "with_anharmonicity_per_cm": 3298, "harmonic_with_D_per_cm": 2563, "bond_Å": {"r²SCAN+rVV10": 0.976, "rev-vdW-DF2": 0.99, "PBEsol": 1.001}, "force_constant_eV_per_Å2": 42.1, "hydrogen_bond": "1.95 Å from H to N"}, {"assignment": "O–H stretch of hydrogen-bonded OH on Si", "at": "O145", "modes": 1, "harmonic_per_cm": {"r²SCAN+rVV10": 3471, "rev-vdW-DF2": 3274, "PBEsol": 3110}, "with_anharmonicity_per_cm": 3234, "harmonic_with_D_per_cm": 2526, "bond_Å": {"r²SCAN+rVV10": 0.978, "rev-vdW-DF2": 0.993, "PBEsol": 1.004}, "force_constant_eV_per_Å2": 40.9, "hydrogen_bond": "1.91 Å from H to N"}, {"assignment": "antisymmetric C–H stretch of CH₃ on N", "at": "C154 C170 C179", "modes": 3, "harmonic_per_cm": {"r²SCAN+rVV10": 3090, "rev-vdW-DF2": 3010, "PBEsol": 3016}, "with_anharmonicity_per_cm": 2960, "harmonic_with_D_per_cm": 2286, "normal_intensity_km_per_mol": {"r²SCAN+rVV10": 1.2, "rev-vdW-DF2": 1.4, "PBEsol": 0.7}, "in_plane_intensity_km_per_mol": {"PBEsol": 47}, "bond_Å": {"r²SCAN+rVV10": 1.092, "rev-vdW-DF2": 1.101, "PBEsol": 1.103}, "force_constant_eV_per_Å2": 29.8}, {"assignment": "antisymmetric C–H stretch of CH₃ on N", "modes": 9, "harmonic_per_cm": {"r²SCAN+rVV10": 3010, "rev-vdW-DF2": 2927, "PBEsol": 2936}, "range_per_cm": [2992, 3032], "by_field_per_cm": {"normal": 2997, "in_plane": 3018}, "with_anharmonicity_per_cm": 2879, "harmonic_with_D_per_cm": 2229, "normal_intensity_km_per_mol": {"r²SCAN+rVV10": 120, "rev-vdW-DF2": 110, "PBEsol": 88}, "in_plane_intensity_km_per_mol": {"PBEsol": 200}, "bond_Å": {"r²SCAN+rVV10": 1.099, "rev-vdW-DF2": 1.108, "PBEsol": 1.111}, "force_constant_eV_per_Å2": 27.9}, {"assignment": "symmetric C–H stretch of CH₃ on N", "modes": 6, "harmonic_per_cm": {"r²SCAN+rVV10": 2950, "rev-vdW-DF2": 2870, "PBEsol": 2876}, "range_per_cm": [2942, 2958], "by_field_per_cm": {"normal": 2957, "in_plane": 2949}, "with_anharmonicity_per_cm": 2820, "harmonic_with_D_per_cm": 2118, "normal_intensity_km_per_mol": {"r²SCAN+rVV10": 75, "rev-vdW-DF2": 76, "PBEsol": 75}, "in_plane_intensity_km_per_mol": {"PBEsol": 460}, "bond_Å": {"r²SCAN+rVV10": 1.1, "rev-vdW-DF2": 1.109, "PBEsol": 1.111}, "force_constant_eV_per_Å2": 27.8}, {"assignment": "antisymmetric deformation of CH₃ on N", "mixed_with": "umbrella of CH₃ on N (8%)", "modes": 12, "harmonic_per_cm": {"r²SCAN+rVV10": 1478, "rev-vdW-DF2": 1435, "PBEsol": 1413}, "range_per_cm": [1438, 1515], "harmonic_with_D_per_cm": 1066, "normal_intensity_km_per_mol": {"r²SCAN+rVV10": 31, "rev-vdW-DF2": 29, "PBEsol": 39}, "in_plane_intensity_km_per_mol": {"PBEsol": 66}}, {"assignment": "umbrella of CH₃ on N", "mixed_with": "antisymmetric deformation of CH₃ on N (13%)", "modes": 6, "harmonic_per_cm": {"r²SCAN+rVV10": 1451, "rev-vdW-DF2": 1412, "PBEsol": 1388}, "range_per_cm": [1418, 1457], "harmonic_with_D_per_cm": 1106, "normal_intensity_km_per_mol": {"r²SCAN+rVV10": 2.7, "rev-vdW-DF2": 2.8, "PBEsol": 3.9}, "in_plane_intensity_km_per_mol": {"PBEsol": 26}}, {"assignment": "rock of CH₃ on N", "share_percent": 60, "mixed_with": "antisymmetric deformation of CH₃ on N (16%)", "modes": 3, "harmonic_per_cm": {"r²SCAN+rVV10": 1284, "rev-vdW-DF2": 1245, "PBEsol": 1241}, "range_per_cm": [1282, 1287], "normal_intensity_km_per_mol": {"r²SCAN+rVV10": 12, "rev-vdW-DF2": 12, "PBEsol": 16}, "in_plane_intensity_km_per_mol": {"PBEsol": 160}}, {"assignment": "antisymmetric N–C stretch of CH₃ on N", "share_percent": 78, "modes": 3, "harmonic_per_cm": {"r²SCAN+rVV10": 1178, "rev-vdW-DF2": 1151, "PBEsol": 1177}, "range_per_cm": [1173, 1180], "by_field_per_cm": {"normal": 1173, "in_plane": 1179}, "bond_Å": {"r²SCAN+rVV10": 1.45, "rev-vdW-DF2": 1.455, "PBEsol": 1.446}, "force_constant_eV_per_Å2": 20.6}, {"assignment": "bend of NH on two Si", "at": "N97", "share_percent": 73, "mixed_with": "antisymmetric Si–N stretch of NH on two Si (19%)", "modes": 1, "harmonic_per_cm": {"r²SCAN+rVV10": 1170, "rev-vdW-DF2": 1143, "PBEsol": 1132}}, {"assignment": "rock of CH₃ on N", "modes": 3, "harmonic_per_cm": {"r²SCAN+rVV10": 1151, "rev-vdW-DF2": 1117, "PBEsol": 1104}, "range_per_cm": [1148, 1153], "harmonic_with_D_per_cm": 924}, {"assignment": "rock of CH₃ on N", "modes": 6, "harmonic_per_cm": {"r²SCAN+rVV10": 1080, "rev-vdW-DF2": 1047, "PBEsol": 1037}, "range_per_cm": [1076, 1099], "harmonic_with_D_per_cm": 830}, {"assignment": "bend of OH on Si", "at": "O135 O145 O147", "modes": 3, "harmonic_per_cm": {"r²SCAN+rVV10": 1029, "rev-vdW-DF2": 1030, "PBEsol": 1077}, "range_per_cm": [1014, 1050], "by_field_per_cm": {"normal": 1044, "in_plane": 1025}, "harmonic_with_D_per_cm": 778}, {"assignment": "Si–O stretch of O on Hf and Si", "at": "O141", "share_percent": 59, "modes": 1, "harmonic_per_cm": {"r²SCAN+rVV10": 1008, "rev-vdW-DF2": 972, "PBEsol": 978}, "harmonic_with_D_per_cm": 999, "bond_Å": {"r²SCAN+rVV10": 1.609, "rev-vdW-DF2": 1.624, "PBEsol": 1.624}, "force_constant_eV_per_Å2": 26.7}, {"assignment": "symmetric N–C stretch of CH₃ on N", "share_percent": 69, "modes": 3, "harmonic_per_cm": {"r²SCAN+rVV10": 956, "rev-vdW-DF2": 932, "PBEsol": 950}, "range_per_cm": [953, 961], "by_field_per_cm": {"normal": 961, "in_plane": 955}, "harmonic_with_D_per_cm": 827, "bond_Å": {"r²SCAN+rVV10": 1.452, "rev-vdW-DF2": 1.457, "PBEsol": 1.448}, "force_constant_eV_per_Å2": 20.2}, {"assignment": "Si–O stretch of OH on Si", "at": "O135 O145 O147", "modes": 3, "harmonic_per_cm": {"r²SCAN+rVV10": 911, "rev-vdW-DF2": 883, "PBEsol": 902}, "range_per_cm": [905, 918], "by_field_per_cm": {"normal": 917, "in_plane": 910}, "harmonic_with_D_per_cm": 909, "bond_Å": {"r²SCAN+rVV10": 1.636, "rev-vdW-DF2": 1.648, "PBEsol": 1.641}, "force_constant_eV_per_Å2": 25.3}, {"assignment": "antisymmetric Hf–N stretch of N on two C and Hf", "at": "N153 N171 N180", "share_percent": 48, "mixed_with": "rock of CH₃ on N (28%); symmetric N–C stretch of CH₃ on N (17%)", "modes": 2, "harmonic_per_cm": {"r²SCAN+rVV10": 542, "rev-vdW-DF2": 529, "PBEsol": 531}, "harmonic_with_D_per_cm": 482, "normal_intensity_km_per_mol": {"r²SCAN+rVV10": 0.7, "rev-vdW-DF2": 0.4, "PBEsol": 0.3}, "bond_Å": {"r²SCAN+rVV10": 2.012, "rev-vdW-DF2": 2.022, "PBEsol": 2.009}, "force_constant_eV_per_Å2": 20.0}, {"assignment": "symmetric Hf–N stretch of N on two C and Hf", "at": "N153 N180", "share_percent": 44, "mixed_with": "rock of CH₃ on N (24%); symmetric N–C stretch of CH₃ on N (17%)", "coupling_percent": 5, "modes": 1, "harmonic_per_cm": {"r²SCAN+rVV10": 537, "rev-vdW-DF2": 524, "PBEsol": 526}, "harmonic_with_D_per_cm": 476, "bond_Å": {"r²SCAN+rVV10": 2.013, "rev-vdW-DF2": 2.022, "PBEsol": 2.009}, "force_constant_eV_per_Å2": 19.9}, {"assignment": "torsion of CH₃ on N", "at": "C152 C172 C181", "share_percent": 45, "mixed_with": "skeletal bend at Hf on three N and O (23%)", "coupling_percent": 13, "modes": 3, "harmonic_per_cm": {"r²SCAN+rVV10": 321, "rev-vdW-DF2": 311, "PBEsol": 303}, "range_per_cm": [315, 325]}], "strongest_left_out_for_their_coupling": ["torsion of OH on Si", "symmetric Si–N stretch of NH on two Si", "bend of NH on two Si", "antisymmetric Si–N stretch of NH on two Si", "skeletal bend at Hf on three N and O", "Hf–O stretch of O on Hf and Si"]}, "difference_spectrum": {"about": "r²SCAN+rVV10's harmonic spectrum of the moving groups alone, after the step less before, for a field along the normal, with Gaussian lines 20 cm⁻¹ wide at half height. These are its largest peaks above 1120 cm⁻¹ that come from the bands given, each as the km/mol of one line of the same height. A band that only shifts makes a loss beside a gain, though one of the two can be too low or too weak to be listed. Gases aren't included. Nor are any groups that were held, whose intensities can change by as much or more, as an adsorbate screens or turns them.", "peaks": [{"per_cm": 3610, "mostly": "O–H stretch of hydrogen-bonded OH on Si"}, {"per_cm": 3528, "mostly": "N–H stretch of hydrogen-bonded NH on two Si"}, {"per_cm": 3471, "mostly": "O–H stretch of hydrogen-bonded OH on Si"}, {"per_cm": 3406, "mostly": "N–H stretch of hydrogen-bonded NH on two Si"}, {"per_cm": 2997, "mostly": "antisymmetric C–H stretch of CH₃ on N"}, {"per_cm": 2957, "gain": 71, "mostly": "symmetric C–H stretch of CH₃ on N"}, {"per_cm": 1511, "gain": 8.8, "mostly": "antisymmetric deformation of CH₃ on N"}, {"per_cm": 1468, "gain": 10, "mostly": "antisymmetric deformation of CH₃ on N"}, {"per_cm": 1452, "gain": 8.7, "mostly": "antisymmetric deformation of CH₃ on N"}, {"per_cm": 1287, "gain": 12, "mostly": "rock of CH₃ on N"}, {"per_cm": 1195, "mostly": "bend of NH on two Si"}, {"per_cm": 1172, "mostly": "antisymmetric N–C stretch of CH₃ on N"}], "held_groups": "By PBEsol's forces in fields of ±0.1 V/Å, and with each bond as a local mode, the held bonds' stretches' summed normal intensity goes from 105 to 112 km/mol for 8 N–H and from 86 to 78 km/mol for 5 O–H."}, "run_times": ["r²SCAN+rVV10 relaxation in VASP, after a rough warm-up in PBEsol, 2 runs (150 to 177 atoms): 456 to 760 s each on 32 vCPUs (AMD EPYC, Intel Xeon).", "r²SCAN+rVV10 force constants and dipole derivatives by finite differences in VASP, after a rough warm-up in PBEsol, 20 runs (150 to 177 atoms): 817 to 10,823 s each on 32 vCPUs (AMD EPYC, Intel Xeon).", "rev-vdW-DF2 relaxation in VASP, after a rough warm-up in PBEsol, 2 runs (150 to 177 atoms): 680 to 1,959 s each on 16 vCPUs (AMD EPYC).", "rev-vdW-DF2 force constants and dipole derivatives by finite differences in VASP, after a rough warm-up in PBEsol, 14 runs (150 to 177 atoms): 1,112 to 11,061 s each on 16 vCPUs (AMD EPYC, Intel Xeon).", "PBEsol relaxation in VASP, after a rough warm-up in PBEsol, 2 runs (150 to 177 atoms): 785 to 2,745 s each on 16 vCPUs (AMD EPYC).", "PBEsol force constants and dipole derivatives by finite differences in VASP, after a rough warm-up in PBEsol, 14 runs (150 to 177 atoms): 587 to 6,443 s each on 16 vCPUs (AMD EPYC, Intel Xeon).", "PBEsol Born charges by perturbation theory in VASP, after a rough warm-up in PBEsol, 2 runs (150 to 177 atoms): 3,894 to 9,162 s each on 16 vCPUs (AMD EPYC, Intel Xeon).", "PBEsol forces in two fields along the normal in VASP, after a rough warm-up in PBEsol, 2 runs (150 to 177 atoms): 366 to 670 s each on 16 vCPUs (AMD EPYC)."]}